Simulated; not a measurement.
{"compound": "Ga(NH3)Cl3", "formula": "H3Cl3GaN", "g_per_mol": 193.1, "ligands_with_charges_guessed_from_their_bond_lengths": {"NH3": "N, bound by 1 N in the start", "Cl": "[Cl-], bound by 1 Cl in the start"}, "crystal": "This packing is hypothetical. The start is the measured structure of Al(NH3)Cl3 (Semenenko et al., 1978, Koordinatsionnaya Khimiya (= Coordination Chemistry (USSR)) 4 1649; COD 1530734), with its Al replaced by Ga. A real crystal of the compound, if there is one, may pack or join in another way, which would probably make it less volatile. As it's used here, it's in Pbca and is made of molecules, with 8 H3Cl3GaN in a primitive cell.", "method": "Plane-wave PAW DFT in VASP 6.6.1, at 520 eV, without spin–orbit coupling. rev-vdW-DF2 relaxed the crystal, with its cell and in its starting symmetry unless a mode at Γ proved clearly unstable, and the free molecule. r²SCAN-D4, r²SCAN+rVV10 and, in all but the dearest crystals, PBE0-D4 are single points on those structures. The compound is taken to stay this crystal and to evaporate whole: melting, other crystal forms, the loss of a ligand and decomposition weren't calculated, so a value doesn't show that it can be sublimed. Each molecule is in a cube that keeps it over 9 Å from its images, with a dipole correction. The crystal's k-mesh is 2×2×2 for its energies, in a primitive cell of 9.8×10.0×11.5 Å. PBE0's exact exchange is cut off at 7 Å in both phases. No larger or smaller molecule was tried in the vapour. Every method shares rev-vdW-DF2's harmonic vibrations. The crystal has no thermal expansion or disorder, which overstates the entropy of sublimation and the pressure. The gas is ideal, with one conformer and any mirror image. Above its melting point the real pressure is the liquid's, which is lower. The vibrations come from finite differences, of 0.007 Å in the gas and 0.015 Å in the crystal, in a cell of 128 atoms at one k-point, with Phonopy and no dipole–dipole correction. Imaginary modes count as real, and none as under 8 cm⁻¹. By our own approximation, each group that can turn has a weak further spring, so that its entropy tends to a free rotor's and doesn't grow without limit.", "known_errors": ["In a check against measurements, rev-vdW-DF2 met our marks for enthalpies and temperatures, but missed our mark for changes between like compounds. They're mostly halides, carbonyls, cyclopentadienyls and β-diketonates, with no amide or alkoxide. Some vibrations, single points and gases' shapes were redone after its first scores.", "On 69 measured crystals the enthalpy's mean error was 13% in rev-vdW-DF2, 13% in r²SCAN-D4, 19% in r²SCAN+rVV10 and 11% in PBE0-D4, with biases of +8%, +3%, +17% and +3%. Part of that is the measurements', as two of one compound differ by 13% on average, in the 39 that have several. In rev-vdW-DF2 the change between 92 like pairs was off by 14 kJ/mol (81% of its mean size), with the right sign in 40 of the 53 changes of 10 kJ/mol or more.", "On 29, the kelvins at which a measured pressure is reached were off by 8%, 12%, 8% and 12%, in that order of methods, and the pressures by a mean 1.0, 1.6, 1.0 and 1.7 powers of ten. For the 16 metal-organics, hypothetical packings included, log10 of the calculated pressure over the measured one averaged +1.2, +1.9, +0.1 and +2.4, and 9 M(acac)3's entropies of sublimation were 12 to 20% too high, which r²SCAN+rVV10's high enthalpies offset.", "Hypothetical packings were off by 24% in 25 enthalpies and 15% in 6 temperatures, in rev-vdW-DF2. The worst temperature, ZrBr4's, was off by -44%.", "A second DFT program, our DFT code, repeated 44 early crystals' static energies on the same structures. It differed by a mean 1.5% in r²SCAN+rVV10, but was always lower in rev-vdW-DF2: by 4 to 7% for compounds with carbon, and by up to 18% for halides.", "In small crystals, 680 eV (six tested) or finer grids (five) moved the static energies by 0.6% at most. Another 3 Å on the least vacuum and the mesh's least repeat (eleven) moved them by up to 0.3%, or 2% in SbI3. A larger cell for the vibrations moved six crystals' entropies by up to 1.6%, and their lowest optical modes by up to 7%, but in 39 whose first cell had forces of over 0.04 eV/Å it moved the entropy by up to 6%, and in 17 of those a low mode by 10 to 58%. ", "For a random 30 early molecules of over 35 atoms, a longer search of the gas's shapes, from another seed, gained at most 0.6 kJ/mol (0.3% of the static energy). "], "spin": {"net_unpaired_electrons": "0", "about": "No other spin of the crystal's own molecule was calculated."}, "sublimation": [{"change": "Ga(NH3)Cl3, crystal → Ga(NH3)Cl3, gas", "static_energy_kJ_per_mol": {"rev-vdW-DF2": 110.5, "r²SCAN-D4": 110.9, "r²SCAN+rVV10": 115.8, "PBE0-D4": 118.9, "range": "8.4 kJ/mol, 7% of their mean size"}, "enthalpy_at_298_K_kJ_per_mol": {"rev-vdW-DF2": 105.2, "r²SCAN-D4": 105.6, "r²SCAN+rVV10": 110.4, "PBE0-D4": 113.5, "range": "8.3 kJ/mol, 8% of their mean size"}, "entropy_at_298_K_and_1_bar_J_per_mol_K": 188, "zero_point_change_kJ_per_mol": -3.3}], "vapour_pressure_over_the_crystal": {"°C": [25, 100, 150, 200], "log10_Pa": {"r²SCAN-D4": [-3.7, 0.0, 1.7], "r²SCAN+rVV10": [-4.5, -0.7, 1.1, 2.5], "PBE0-D4": [-5.1, -1.1, 0.7, 2.2]}, "K_at_which_it_is_133_Pa_(1_Torr)": {"rev-vdW-DF2": 435, "r²SCAN-D4": 437, "r²SCAN+rVV10": 457, "PBE0-D4": 470, "range": "35 K, 8% of their mean size"}}, "parts_of_the_first_static_energy_kJ_per_mol": {"parting_the_rigid_molecules_in_rev-vdW-DF2": 123.5, "their_relaxing_in_the_gas_in_rev-vdW-DF2": -12.9, "the_D4_term_of_r²SCAN-D4": 32.2, "the_D4_term_of_PBE0-D4": 66.0}, "in_rev-vdW-DF2": {"mean_bonds_Å": {"relaxed_crystal": {"Ga–Cl": 2.183, "Ga–N": 1.99}, "gas": {"Ga–Cl": 2.16, "Ga–N": 2.079}}, "crystal": {"density_g_per_cm3": 2.262, "short_contacts_between_molecules_Å": {"Cl···H": 2.43, "Cl···N": 3.34, "Cl···Cl": 3.55, "Ga···Cl": 4.24}, "lowest_optical_modes_at_Γ_cm-1": "15 32 32 38 43 43 44 44 45 46 46 48", "space_group": "Pbca", "hall_symbol": "-P 2ac 2ab", "cell_Å_and_degrees": [9.849, 9.972, 11.547, 90.0, 90.0, 90.0], "fractional_sites": "Ga 0.3289 0.4005 0.1707; Cl 0.4556 0.5807 0.1720; Cl 0.1477 0.4323 0.0657; Cl 0.2771 0.3209 0.3408; N 0.4443 0.2646 0.0915; H 0.4020 0.1697 0.0895; H 0.5373 0.2569 0.1324; H 0.4633 0.2929 0.0071"}, "gas": {"Ga(NH3)Cl3": {"search": "The learned potential OrbMol-v2 relaxed 16 shaken starts, with any groups turned, and no other isomer tried. DFT relaxed the shape that it has in the crystal's start, and the potential's lowest. They ended within 0.3 kJ/mol.", "ligand_atoms_at_bonding_distance": "Ga has 3 Cl and 1 N", "dipole_D": 6.07, "symmetry_within_0.3_Å_with_its_nearly_free_rotors_taken_as_round": {"symmetry_number": 3}, "structure_Å": "Ga -0.014 0.021 -0.016; Cl 1.387 -0.702 -1.493; Cl 0.803 1.193 1.605; Cl -1.673 -1.276 0.465; N -0.988 1.501 -1.104; H -1.654 1.081 -1.760; H -0.310 2.055 -1.636; H -1.500 2.127 -0.475"}}}, "run_times": ["r²SCAN single point on a molecule, to choose its spin, in VASP (8 atoms): 39 s on 16 vCPUs (Intel Xeon).", "rev-vdW-DF2 relaxation of a crystal and its cell in VASP (64 atoms): 451 s on 16 vCPUs (AMD EPYC).", "rev-vdW-DF2 force constants of a crystal by finite differences in VASP (128 atoms): 6,492 s on 16 vCPUs (AMD EPYC).", "phonons and free energies from the force constants, in Phonopy (64 atoms): 2 s on 4 vCPUs (Intel Xeon).", "single points on a crystal, up to r²SCAN+rVV10, in VASP (64 atoms): 505 s on 16 vCPUs (AMD EPYC).", "single points on a crystal, up to PBE0, in VASP (64 atoms): 1,982 s on 16 vCPUs (AMD EPYC).", "rev-vdW-DF2 single point on a molecule in its crystal's shape, in VASP (8 atoms): 75 s on 16 vCPUs (AMD EPYC).", "a search of a molecule's shapes, with the learned potential OrbMol-v2 (8 atoms): 18 s on 8 vCPUs (Intel Xeon).", "rev-vdW-DF2 relaxation of a molecule in VASP, 2 runs (8 atoms): 128 to 263 s each on 16 vCPUs (AMD EPYC).", "rev-vdW-DF2 force constants of a molecule by finite differences in VASP (8 atoms): 750 s on 16 vCPUs (AMD EPYC).", "single points on a molecule, up to r²SCAN+rVV10, in VASP (8 atoms): 287 s on 16 vCPUs (AMD EPYC).", "single points on a molecule, up to PBE0, in VASP (8 atoms): 74 s on 16 vCPUs (AMD EPYC)."]}